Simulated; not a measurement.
{"formula": "InSb", "space_group": "F-43m", "property": "a calculation that gave no result", "of": "an insulator's gap, onset of absorption and refractive index, with and without spin–orbit coupling", "method": {"name": "an absorption spectrum with spin–orbit coupling, starting from the crystal as relaxed in r²SCAN+rVV10", "program": "dft", "settings": {"gap": "HSE06", "wavelength": 589, "thickness": 500}, "in_general": "Direct transitions are summed as independent particles on r²SCAN's bands, with spin–orbit coupling and without it. Both spectra get the shift that would give the plain one the chosen gap. Excitons, local fields and phonons are left out. With HSE06's gap, it missed various papers' measurements by 0.4 eV on average, mostly too low, for 15 gaps of Tl, Pb and Bi compounds, and by +4% for eight indices. The DFT code gives the band edges and the shifted dielectric function. By standard formulas, our own scripts work out the absorption, the indices and a film's limiting efficiency under the ASTM G173 spectrum, from NREL."}, "notes": ["Its times may leave out other runs that it had begun."], "structure": {"cell": {"a": 6.522}, "sites": [["In", "4a", 0, 0, 0], ["Sb", "4c", 0.25, 0.25, 0.25]], "relaxed_in": "r²SCAN+rVV10", "starting_structure": "a measured one from the Crystallography Open Database"}, "notes_on_the_results": {"notes": ["With spin–orbit coupling r²SCAN's bands have no gap, against 0.12 eV without it, and a metal's spectrum with the coupling hasn't been set up here."]}, "run_times": {"this_calculation": ["r²SCAN single point, 2 runs (2 atoms): 2 s (5×5×5 k-mesh) and 2 s (8×8×8 k-mesh) on 4 vCPUs (Intel Xeon).", "r²SCAN single point with band energies, 3 runs (2 atoms, 7×7×7 k-mesh): from 2 s (bands at 2 k-points) to 3 s (bands at 72 k-points) on 4 vCPUs (Intel Xeon), summing to 7 s.", "HSE06 single point (2 atoms, 6×6×6 k-mesh): 5 s on 16 vCPUs (Intel Xeon).", "HSE06 single point with band energies, 3 runs (2 atoms, 6×6×6 k-mesh, bands at 2 k-points): 9 to 21 s each on 16 vCPUs (Intel Xeon), summing to 40 s.", "r²SCAN+SOC single point with band energies (2 atoms, 6×6×6 k-mesh, with a search for the band edges over many further k-points): 9 s on 4 vCPUs (Intel Xeon).", "Together these used 13 vCPU-minutes."]}}